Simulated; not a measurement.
{"formula": "LaTiP2", "space_group": "R-3m", "property": "orbital make-up of the electronic states", "method": {"name": "r²SCAN, with Löwdin's projections of the states", "program": "our DFT code", "known_error": "In our tests on 61 crystals, our DFT code and VASP agreed within 0.05 eV on a centre and 1 point on a share nine times in ten, but another choice of orbitals often changes a share by 10 to 60% of itself, and typically moves a centre by 0.1 eV, or by 0.3 for an early metal's d and 0.7 for a metal's p."}, "notes": ["Our DFT code projects the states on free atoms' orbitals, made orthogonal by Löwdin's method, and our own script averages over energy, so counts and shares are approximate.", "A shell's centre is the mean energy of the middle 80% of its filled states, over all its element's atoms, and its marks are the means around their 10% and 90% points. Its count includes its share of the bonds, so a formally empty shell has one too.", "Energies are from the Fermi level, and states are counted down to −12 eV, or −17 for La 5d, Ti 3d and P 3p. A shell may have gaps between its marks, so its centre is a mean and needn't be a level. Weight in a distant band can pull a mark far out, and the centre too.", "Densities of states are of both spins, and are converged to about 5%, except beside narrow peaks and in dips. Those at the Fermi level are averaged over about 0.1 eV, so beside a steep edge they take in its tail.", "The rest of the states lies in shells that aren't named, such as most elements' outer s, or in no orbital, as between the atoms. Most metals' empty p shells aren't projected on, so their neighbours' counts and shares take in part of that weight.", "The d shell of La is wide enough to take in part of the neighbours' states, so its weight in the filled states and at the Fermi level can be too high.", "The f shell of La is empty in the free atom, so its count is mixed in from other states, and its weight in the filled states and at the Fermi level depends much on the projection."], "structure": {"cell": {"a": 3.855, "c": 19.307}, "sites": [["La", "3a", 0, 0, 0], ["Ti", "3b", 0, 0, 0.5], ["P", "6c", 0, 0, 0.2344]], "relaxed_in": "r²SCAN", "starting_structure": "a calculated one from the Alexandria database"}, "values": {"filled_shells": {"La 5d": {"electrons_per_atom": 2.2, "centre_eV": null, "lower_mark_eV": null, "upper_mark_eV": -0.8}, "La 4f": {"electrons_per_atom": 0.2, "centre_eV": -1.99, "lower_mark_eV": -5.6, "upper_mark_eV": -0.2}, "Ti 3d": {"electrons_per_atom": 2.7, "centre_eV": -2.56, "lower_mark_eV": -6.0, "upper_mark_eV": -0.4}, "P 3p": {"electrons_per_atom": 3.8, "centre_eV": -3.07, "lower_mark_eV": -4.6, "upper_mark_eV": -1.6}}, "states_at_the_fermi_level_per_eV_per_atom": 0.56, "mean_states_per_eV_per_atom_in_ranges_from_the_fermi_level": {"−1.5 to 0 eV": 0.26, "−0.3 to 0 eV": 0.42, "0 to 0.3 eV": 0.64, "0 to 1.5 eV": 0.9}, "shares_at_the_fermi_level_percent": {"Ti 3d": 61, "La 5d": 17, "P 3p": 10, "La 4f": 6, "the rest": 6}, "states_at_the_fermi_level_per_eV_per_atom_of_its_element": {"La 5d": 0.39, "La 4f": 0.12, "Ti 3d": 1.37, "P 3p": 0.11}}, "ground_state": {"method": "r²SCAN", "program": "our DFT code", "energy_above_hull_meV_per_atom": 149, "magnetic_order": "none"}, "notes_on_the_results": {"notes": ["Part of La 5d lies far down, among the s bands, which pull its lower mark down to −9.7 eV, and can pull its centre too, which comes out at −3.35 eV, so neither is given as a value.", "Within 1.5 eV of the Fermi level the density of states, per eV and atom and averaged over about 0.1 eV, is highest (2.44) at +1.05 eV. It stays above half of that from +0.88 to +1.23 eV. Within 1.5 eV of the Fermi level it is lowest (0.15) at −0.95 eV."]}, "run_times": {"this_property": ["Our DFT code, r²SCAN single point with density of states (4 atoms, 11×11×11 k-mesh, 20×20×20 k-mesh for the density of states): 24 s on 16 vCPUs (Intel Xeon)."]}}